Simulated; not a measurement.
{"series": "Responses to fields and strains: Hf0.5Zr0.5O2 with 1 Sr on cation sites, 1 anion vacancy and n uncompensated anion vacancies, in a cell of 32 formula units, stress-free", "what_changes": "the number n", "about": "These values are gathered from the members' own records, and the series may have further members that aren't given here. A pair of members is compared in the methods that have both. The methods disagree on it if two put it in opposite orders, each by more than any stated margin, and it's otherwise too close to tell if one is within that margin. Signs are counted likewise. A percentage is null where the mean size is within the margin. Agreement between methods doesn't show that they're right.", "quantities": [{"quantity": "the polar phase's mean static permittivity", "methods_and_checks": ["DFT, for one domain at 0 K, from structures that the learned potential PET-MAD proposed. Each functional has its own relaxations. Against measurements, the static permittivity of stress-free cells in r²SCAN+rVV10 had errors of −31 to +145% (8 values) in HfO2 and its alloys and −11 to +27% (6 values) in ZrO2 and its alloys."], "members": [{"member": "n = 0 (Zr16Hf15SrO63)", "r²SCAN+rVV10": 23.1, "r²SCAN": 23.9, "PBEsol": 24.5, "LDA": 23.0, "HSE06": 23.0}, {"member": "n = 1 (Zr16Hf15SrO62)", "r²SCAN+rVV10": 24.1, "r²SCAN": 25.1, "PBEsol": 25.6, "LDA": 23.9, "HSE06": 24.5}, {"member": "n = 2 (Zr16Hf15SrO61)", "r²SCAN+rVV10": 24.1, "r²SCAN": 24.9, "PBEsol": 25.6, "LDA": 24.1, "HSE06": 24.1}], "agreement": {"margin": 0.2, "all methods": {"on_each_member's_sign": {"agree": 3, "disagree": 0}, "on_each_pair's_order": {"agree": 2, "disagree": 0, "too_close_to_tell": 1}}, "r²SCAN against r²SCAN+rVV10": {"on_each_member's_sign": {"agree": 3, "disagree": 0}, "on_each_pair's_order": {"agree": 2, "disagree": 0, "too_close_to_tell": 1}, "mean_difference": 0.867, "mean_absolute_difference_as_percent_of_the_mean_size": 3.6, "mean_absolute_difference_in_changes_between_members_as_percent_of_their_mean_size": 20.0}, "PBEsol against r²SCAN+rVV10": {"on_each_member's_sign": {"agree": 3, "disagree": 0}, "on_each_pair's_order": {"agree": 2, "disagree": 0, "too_close_to_tell": 1}, "mean_difference": 1.47, "mean_absolute_difference_as_percent_of_the_mean_size": 6.2, "mean_absolute_difference_in_changes_between_members_as_percent_of_their_mean_size": 10.0}, "LDA against r²SCAN+rVV10": {"on_each_member's_sign": {"agree": 3, "disagree": 0}, "on_each_pair's_order": {"agree": 2, "disagree": 0, "too_close_to_tell": 1}, "mean_difference": -0.1, "mean_absolute_difference_as_percent_of_the_mean_size": 0.4, "mean_absolute_difference_in_changes_between_members_as_percent_of_their_mean_size": 20.0}, "HSE06 against r²SCAN+rVV10": {"on_each_member's_sign": {"agree": 3, "disagree": 0}, "on_each_pair's_order": {"agree": 2, "disagree": 0, "too_close_to_tell": 1}, "mean_difference": 0.1, "mean_absolute_difference_as_percent_of_the_mean_size": 0.7, "mean_absolute_difference_in_changes_between_members_as_percent_of_their_mean_size": 50.0}}}, {"quantity": "the polar phase's e33, in C/m²", "methods_and_checks": ["DFT, for one domain at 0 K, from structures that the learned potential PET-MAD proposed. Each functional has its own relaxations. Signs are for an axis along the polarisation, as counted from the fluorite structure. This quantity wasn't checked against measurements in HfO2 or ZrO2."], "members": [{"member": "n = 0 (Zr16Hf15SrO63)", "r²SCAN+rVV10": -1.49, "r²SCAN": -1.32, "PBEsol": -1.39, "LDA": -1.6, "HSE06": -1.27}, {"member": "n = 1 (Zr16Hf15SrO62)", "r²SCAN+rVV10": -1.09, "r²SCAN": -0.9, "PBEsol": -0.99, "LDA": -1.22, "HSE06": -0.78}, {"member": "n = 2 (Zr16Hf15SrO61)", "r²SCAN+rVV10": -1.32, "r²SCAN": -1.12, "PBEsol": -1.24, "LDA": -1.5, "HSE06": -1.0}], "agreement": {"margin": 0.015, "all methods": {"on_each_member's_sign": {"agree": 3, "disagree": 0}, "on_each_pair's_order": {"agree": 3, "disagree": 0}}, "r²SCAN against r²SCAN+rVV10": {"on_each_member's_sign": {"agree": 3, "disagree": 0}, "on_each_pair's_order": {"agree": 3, "disagree": 0}, "mean_difference": 0.187, "mean_absolute_difference_as_percent_of_the_mean_size": 14.4, "mean_absolute_difference_in_changes_between_members_as_percent_of_their_mean_size": 7.5}, "PBEsol against r²SCAN+rVV10": {"on_each_member's_sign": {"agree": 3, "disagree": 0}, "on_each_pair's_order": {"agree": 3, "disagree": 0}, "mean_difference": 0.0933, "mean_absolute_difference_as_percent_of_the_mean_size": 7.2, "mean_absolute_difference_in_changes_between_members_as_percent_of_their_mean_size": 5.0}, "LDA against r²SCAN+rVV10": {"on_each_member's_sign": {"agree": 3, "disagree": 0}, "on_each_pair's_order": {"agree": 3, "disagree": 0}, "mean_difference": -0.14, "mean_absolute_difference_as_percent_of_the_mean_size": 10.8, "mean_absolute_difference_in_changes_between_members_as_percent_of_their_mean_size": 17.5}, "HSE06 against r²SCAN+rVV10": {"on_each_member's_sign": {"agree": 3, "disagree": 0}, "on_each_pair's_order": {"agree": 3, "disagree": 0}, "mean_difference": 0.283, "mean_absolute_difference_as_percent_of_the_mean_size": 21.8, "mean_absolute_difference_in_changes_between_members_as_percent_of_their_mean_size": 25.0}}}, {"quantity": "the polar phase's d33 with its plane clamped, in pm/V", "methods_and_checks": ["DFT, for one domain at 0 K, from structures that the learned potential PET-MAD proposed. Each functional has its own relaxations. Signs are for an axis along the polarisation, as counted from the fluorite structure. This quantity wasn't checked against measurements in HfO2 or ZrO2."], "members": [{"member": "n = 0 (Zr16Hf15SrO63)", "r²SCAN+rVV10": -4.02, "r²SCAN": -3.53, "PBEsol": -3.88, "LDA": -4.33, "HSE06": -3.28}, {"member": "n = 1 (Zr16Hf15SrO62)", "r²SCAN+rVV10": -2.92, "r²SCAN": -2.42, "PBEsol": -2.78, "LDA": -3.3, "HSE06": -2.01}, {"member": "n = 2 (Zr16Hf15SrO61)", "r²SCAN+rVV10": -3.68, "r²SCAN": -3.11, "PBEsol": -3.63, "LDA": -4.25, "HSE06": -2.68}], "agreement": {"margin": 0.05, "all methods": {"on_each_member's_sign": {"agree": 3, "disagree": 0}, "on_each_pair's_order": {"agree": 3, "disagree": 0}}, "r²SCAN against r²SCAN+rVV10": {"on_each_member's_sign": {"agree": 3, "disagree": 0}, "on_each_pair's_order": {"agree": 3, "disagree": 0}, "mean_difference": 0.52, "mean_absolute_difference_as_percent_of_the_mean_size": 14.7, "mean_absolute_difference_in_changes_between_members_as_percent_of_their_mean_size": 7.3}, "PBEsol against r²SCAN+rVV10": {"on_each_member's_sign": {"agree": 3, "disagree": 0}, "on_each_pair's_order": {"agree": 3, "disagree": 0}, "mean_difference": 0.11, "mean_absolute_difference_as_percent_of_the_mean_size": 3.1, "mean_absolute_difference_in_changes_between_members_as_percent_of_their_mean_size": 8.2}, "LDA against r²SCAN+rVV10": {"on_each_member's_sign": {"agree": 3, "disagree": 0}, "on_each_pair's_order": {"agree": 3, "disagree": 0}, "mean_difference": -0.42, "mean_absolute_difference_as_percent_of_the_mean_size": 11.9, "mean_absolute_difference_in_changes_between_members_as_percent_of_their_mean_size": 23.6}, "HSE06 against r²SCAN+rVV10": {"on_each_member's_sign": {"agree": 3, "disagree": 0}, "on_each_pair's_order": {"agree": 3, "disagree": 0}, "mean_difference": 0.883, "mean_absolute_difference_as_percent_of_the_mean_size": 25.0, "mean_absolute_difference_in_changes_between_members_as_percent_of_their_mean_size": 23.6}}}, {"quantity": "the tetragonal phase's mean static permittivity", "methods_and_checks": ["DFT, for one domain at 0 K, from structures that the learned potential PET-MAD proposed. Each functional has its own relaxations. Against measurements, the static permittivity of stress-free cells in r²SCAN+rVV10 had errors of −31 to +145% (8 values) in HfO2 and its alloys and −11 to +27% (6 values) in ZrO2 and its alloys."], "members": [{"member": "n = 0 (Zr16Hf15SrO63)", "note": "In r²SCAN+rVV10, r²SCAN and HSE06 the tetragonal cell has distorted with the cell's own period, and only 33 to 59% of the Hf and Zr that could have eight bonds keep them. That can halve its permittivity. The other methods are in a less distorted form. The tetragonal phase's atoms moved further after its cell was relaxed, which leaves a stress of 1.2 GPa in r²SCAN+rVV10.", "r²SCAN+rVV10": 37.4, "r²SCAN": 32.7, "PBEsol": 66.2, "LDA": 50.4, "HSE06": 31.5}, {"member": "n = 1 (Zr16Hf15SrO62)", "note": "In every method the tetragonal cell has distorted with the cell's own period, and only 34 to 52% of the Hf and Zr that could have eight bonds keep them. That can halve its permittivity. The tetragonal phase's ions don't respond linearly to fields of ±1 MV/cm in r²SCAN+rVV10, so its linear values may hold only for much smaller ones.", "r²SCAN+rVV10": 31.9, "r²SCAN": 34.5, "PBEsol": 33.6, "LDA": 32.9, "HSE06": 35.2}, {"member": "n = 2 (Zr16Hf15SrO61)", "note": "In every method the tetragonal cell has distorted with the cell's own period, and only 41 to 52% of the Hf and Zr that could have eight bonds keep them. That can halve its permittivity.", "r²SCAN+rVV10": 32.8, "r²SCAN": 33.0, "PBEsol": 33.8, "LDA": 33.1, "HSE06": 35.6}], "agreement": {"margin": 0.3, "all methods": {"on_each_member's_sign": {"agree": 3, "disagree": 0}, "on_each_pair's_order": {"agree": 0, "disagree": 3}}, "r²SCAN against r²SCAN+rVV10": {"on_each_member's_sign": {"agree": 3, "disagree": 0}, "on_each_pair's_order": {"agree": 0, "disagree": 2, "too_close_to_tell": 1}, "mean_difference": -0.633, "mean_absolute_difference_as_percent_of_the_mean_size": 7.3, "mean_absolute_difference_in_changes_between_members_as_percent_of_their_mean_size": 132.7}, "PBEsol against r²SCAN+rVV10": {"on_each_member's_sign": {"agree": 3, "disagree": 0}, "on_each_pair's_order": {"agree": 2, "disagree": 0, "too_close_to_tell": 1}, "mean_difference": 10.5, "mean_absolute_difference_as_percent_of_the_mean_size": 30.9, "mean_absolute_difference_in_changes_between_members_as_percent_of_their_mean_size": 505.5}, "LDA against r²SCAN+rVV10": {"on_each_member's_sign": {"agree": 3, "disagree": 0}, "on_each_pair's_order": {"agree": 2, "disagree": 0, "too_close_to_tell": 1}, "mean_difference": 4.77, "mean_absolute_difference_as_percent_of_the_mean_size": 14.0, "mean_absolute_difference_in_changes_between_members_as_percent_of_their_mean_size": 230.9}, "HSE06 against r²SCAN+rVV10": {"on_each_member's_sign": {"agree": 3, "disagree": 0}, "on_each_pair's_order": {"agree": 1, "disagree": 2}, "mean_difference": 0.0667, "mean_absolute_difference_as_percent_of_the_mean_size": 11.8, "mean_absolute_difference_in_changes_between_members_as_percent_of_their_mean_size": 167.3}}}, {"quantity": "the monoclinic phase's mean static permittivity", "methods_and_checks": ["DFT, for one domain at 0 K, from structures that the learned potential PET-MAD proposed. Each functional has its own relaxations. Against measurements, the static permittivity of stress-free cells in r²SCAN+rVV10 had errors of −31 to +145% (8 values) in HfO2 and its alloys and −11 to +27% (6 values) in ZrO2 and its alloys."], "members": [{"member": "n = 0 (Zr16Hf15SrO63)", "r²SCAN+rVV10": 18.6, "r²SCAN": 19.1, "PBEsol": 19.6, "LDA": 18.5, "HSE06": 18.3}, {"member": "n = 1 (Zr16Hf15SrO62)", "r²SCAN+rVV10": 18.7, "r²SCAN": 19.1, "PBEsol": 19.7, "LDA": 18.7, "HSE06": 18.4}, {"member": "n = 2 (Zr16Hf15SrO61)", "r²SCAN+rVV10": 19.0, "r²SCAN": 19.3, "PBEsol": 20.3, "LDA": 19.6, "HSE06": 18.5}], "agreement": {"margin": 0.2, "all methods": {"on_each_member's_sign": {"agree": 3, "disagree": 0}, "on_each_pair's_order": {"agree": 0, "disagree": 0, "too_close_to_tell": 3}}, "r²SCAN against r²SCAN+rVV10": {"on_each_member's_sign": {"agree": 3, "disagree": 0}, "on_each_pair's_order": {"agree": 0, "disagree": 0, "too_close_to_tell": 3}, "mean_difference": 0.4, "mean_absolute_difference_as_percent_of_the_mean_size": 2.1, "mean_absolute_difference_in_changes_between_members_as_percent_of_their_mean_size": 50.0}, "PBEsol against r²SCAN+rVV10": {"on_each_member's_sign": {"agree": 3, "disagree": 0}, "on_each_pair's_order": {"agree": 2, "disagree": 0, "too_close_to_tell": 1}, "mean_difference": 1.1, "mean_absolute_difference_as_percent_of_the_mean_size": 5.9, "mean_absolute_difference_in_changes_between_members_as_percent_of_their_mean_size": 75.0}, "LDA against r²SCAN+rVV10": {"on_each_member's_sign": {"agree": 3, "disagree": 0}, "on_each_pair's_order": {"agree": 2, "disagree": 0, "too_close_to_tell": 1}, "mean_difference": 0.167, "mean_absolute_difference_as_percent_of_the_mean_size": 1.2, "mean_absolute_difference_in_changes_between_members_as_percent_of_their_mean_size": 175.0}, "HSE06 against r²SCAN+rVV10": {"on_each_member's_sign": {"agree": 3, "disagree": 0}, "on_each_pair's_order": {"agree": 0, "disagree": 0, "too_close_to_tell": 3}, "mean_difference": -0.367, "mean_absolute_difference_as_percent_of_the_mean_size": 2.0, "mean_absolute_difference_in_changes_between_members_as_percent_of_their_mean_size": 50.0}}}]}